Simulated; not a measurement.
{"formula": "RbLaTiO4", "space_group": "P4/nmm", "property": "electric field gradients and quadrupole couplings", "method": {"name": "r²SCAN", "program": "dft", "known_error": "In our tests on 74 crystals, 83 quadrupole couplings of various elements lay typically 10% from the measured ones, and within 25% four times in five, though small ones can be far off."}, "notes": ["The gradients are for atoms at rest. Vzz is the tensor's principal value of largest size. A coupling is the size of eQVzz/h, for the isotope's tabulated quadrupole moment Q (Stone, IAEA, INDC(NDS)-0833, 2021). A site's number counts its element's sites in the structure's order.", "The remaining notes are on the crystal's structure and ground state.", "The gap in r²SCAN is typically 20 to 30% too narrow, by our tests."], "values": {"sites": {"Rb": {"Vzz_1e21_V_per_m2": 5.16, "asymmetry": 0.0, "isotope": "87Rb", "quadrupole_coupling_size_MHz": 16.7, "highest_NQR_line_MHz": 8.33}, "La": {"Vzz_1e21_V_per_m2": -15.6, "asymmetry": 0.0, "Vzz_axis": "along c (towards a neighbouring O)", "isotope": "139La", "quadrupole_coupling_size_MHz": 77.9, "highest_NQR_line_MHz": 16.7}, "Ti": {"Vzz_1e21_V_per_m2": 0.193, "asymmetry": 0.0, "isotope": "49Ti", "quadrupole_coupling_size_MHz": 1.15, "highest_NQR_line_MHz": 0.247}, "O1": {"Vzz_1e21_V_per_m2": -1.98, "asymmetry": 0.0, "isotope": "17O", "quadrupole_coupling_size_MHz": 1.22, "highest_NQR_line_MHz": 0.367}, "O2": {"Vzz_1e21_V_per_m2": -0.44, "asymmetry": 0.0, "isotope": "17O", "quadrupole_coupling_size_MHz": 0.269, "highest_NQR_line_MHz": 0.081}, "O3": {"Vzz_1e21_V_per_m2": 2.41, "asymmetry": 0.19, "isotope": "17O", "quadrupole_coupling_size_MHz": 1.49, "highest_NQR_line_MHz": 0.445}}}, "structure": {"origin_choice": 2, "cell": {"a": 3.877, "c": 13.817}, "sites": [["Rb", "2c", 0.25, 0.25, 0.0942], ["La", "2c", 0.25, 0.25, 0.3978], ["Ti", "2c", 0.25, 0.25, 0.748], ["O", "2c", 0.25, 0.25, 0.5673], ["O", "2c", 0.25, 0.25, 0.8739], ["O", "4f", 0.75, 0.25, 0.2801]], "relaxed_in": "r²SCAN", "starting_structure": "a calculated one, made by putting other elements into a structure from the Materials Project or the Crystallography Open Database and relaxing it with the learned potential PET-OMat"}, "ground_state": {"method": "r²SCAN", "program": "dft", "energy_above_hull_meV_per_atom": 0, "magnetic_order": "none"}, "run_times": {"this_property": ["r²SCAN single point with electric field gradients (14 atoms, 196 k-points): 15 s on 4 vCPUs (Intel Xeon)."]}}